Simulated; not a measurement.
{"material": "amorphous Sr₀.₆Hf₀.₄O₁.₄ on 4H-SiC", "family": "amorphous insulators on GaN and silicon carbide", "design": {"channel": "4H-SiC", "host": "Sr", "guest": "Hf", "share": 0.4, "nitrogen": 0}, "what": "one periodic stack of amorphous Sr₀.₆Hf₀.₄O₁.₄ and 4H-SiC(0001), with two interfaces", "formula": "Hf16Sr24C120H24O68Si120", "method": "Quenched from the melt with the learned potential PET-MAD, and partly relaxed in r²SCAN with the channel's inner planes held. The barriers use this stack's line-up, HSE06 edges for the channel, and dielectric-dependent PBE0 edges for the vibrating glass. The channel is two mirrored halves, whose backs are capped with hydrogen and face each other across a gap.", "check_against_measurements": {"summary": "Barriers for holes were compared with 18 photoemission values from three groups, mostly of simple oxides on GaN. A change of insulator within one group's values was 0.63 eV off, against 1.03 eV for predicting no change, but among the metal oxides alone it was hardly better than predicting no change. Barriers for electrons failed the same check (1.6 eV off, no better than no change), and oxynitrides, the interface's own dipole and the other properties are unchecked.", "properties": {"barrier for holes": {"bar": "missed, with an error in a change of 0.63 eV, where 0.5 was allowed and predicting no change gives 1.03", "least_change_taken_as_resolved": "0.65 eV"}}, "failed": {"barrier for electrons": "an error in a change of 1.63 eV, against a bar of 0.50 and 1.60 for predicting no change"}}, "known_limit": "Against 12 measured cases on GaN and SiC, ten of this method's conduction edges were within about 0.8 eV, as often high as low. MgO's was about 3 eV too low, and that of an oxide of Al and Ti 1.5 eV too high. So a change in the barrier for electrons between insulators was no better than predicting none.", "caveats": ["By our own rule, a cell is partly crystallised if its cations' strongest Bragg peak is over half a perfect crystal's. Glassy ones have 0.15 to 0.4 of it, and some lie between.", "The hybrid's gaps of these glasses can miss those of real films by about 2 eV either way. Silica's is 9.9 eV against a measured 8.9 (Afanas'ev and Stesmans, 2000), and MgO's barriers on GaN are 2.3 eV for holes and 0.1 for electrons, against a measured 1.2 and 2.8 (Supardan and colleagues, 2019)."], "quench_ps": 13.8, "partly_crystallised": false, "strongest_bragg_peak_of_the_cations": 0.288, "barriers_ev": {"electrons": -0.821, "holes": 3.253}, "r2scan_gap_at_one_k_point_ev": 1.093, "largest_force_left_ev_angstrom": 0.248, "structure_from_learned_potential": {"lattice_angstrom": [[9.228, 5.328, 0.0], [-9.228, 5.328, 0.0], [0.0, 0.0, 48.127]], "sites_fractional": [["Si", 0.0031, 0.5028, 0.5698], ["Si", 0.1711, 0.8379, 0.568], ["Si", 0.0, 0.0018, 0.5693], ["Si", 0.1621, 0.3328, 0.5713], ["Si", 0.3364, 0.6701, 0.5715], ["Si", 0.3293, 0.168, 0.5693], ["Si", 0.5054, 0.5029, 0.5687], ["Si", 0.6704, 0.8381, 0.5703], ["Si", 0.5005, 0.0062, 0.5686], ["Si", 0.6675, 0.3347, 0.5691], ["Si", 0.8376, 0.6716, 0.5683], ["Si", 0.8287, 0.1646, 0.5702], ["C", 0.1697, 0.6685, 0.5565], ["C", 0.3341, 0.0044, 0.5555], ["C", 0.1654, 0.1691, 0.5566], ["C", 0.3343, 0.5008, 0.5578], ["C", 0.5022, 0.8373, 0.5574], ["C", 0.5002, 0.3336, 0.5562], ["C", 0.6703, 0.6711, 0.5562], ["C", 0.8339, 0.0015, 0.556], ["C", 0.6665, 0.1701, 0.5557], ["C", 0.8345, 0.5021, 0.5568], ["C", 0.0025, 0.8359, 0.5557], ["C", 0.9981, 0.3343, 0.557], ["Si", 0.1675, 0.6665, 0.5174], ["Si", 0.3335, 0.0009, 0.5168], ["Si", 0.1662, 0.1674, 0.5174], ["Si", 0.333, 0.5, 0.518], ["Si", 0.5003, 0.8338, 0.5177], ["Si", 0.4997, 0.3329, 0.5171], ["Si", 0.6674, 0.6679, 0.5171], ["Si", 0.8333, 0.0002, 0.5173], ["Si", 0.6668, 0.1674, 0.517], ["Si", 0.8335, 0.5, 0.5172], ["Si", 0.0002, 0.8337, 0.5168], ["Si", 0.9998, 0.3334, 0.5177], ["C", 0.1667, 0.5, 0.5041], ["C", 0.3333, 0.8333, 0.5041], ["C", 0.1667, 1.0, 0.5041], ["C", 0.3333, 0.3333, 0.5041], ["C", 0.5, 0.6667, 0.5041], ["C", 0.5, 0.1667, 0.5041], ["C", 0.6667, 0.5, 0.5041], ["C", 0.8333, 0.8333, 0.5041], ["C", 0.6667, 1.0, 0.5041], ["C", 0.8333, 0.3333, 0.5041], ["C", 0.0, 0.6667, 0.5041], ["C", 0.0, 0.1667, 0.5041], ["Si", 0.1667, 0.5, 0.4648], ["Si", 0.3333, 0.8333, 0.4648], ["Si", 0.1667, 1.0, 0.4648], ["Si", 0.3333, 0.3333, 0.4648], ["Si", 0.5, 0.6667, 0.4648], ["Si", 0.5, 0.1667, 0.4648], ["Si", 0.6667, 0.5, 0.4648], ["Si", 0.8333, 0.8333, 0.4648], ["Si", 0.6667, 1.0, 0.4648], ["Si", 0.8333, 0.3333, 0.4648], ["Si", 0.0, 0.6667, 0.4648], ["Si", 0.0, 0.1667, 0.4648], ["C", 0.1667, 0.6667, 0.4517], ["C", 0.3333, 0.0, 0.4517], ["C", 0.1667, 0.1667, 0.4517], ["C", 0.3333, 0.5, 0.4517], ["C", 0.5, 0.8333, 0.4517], ["C", 0.5, 0.3333, 0.4517], ["C", 0.6667, 0.6667, 0.4517], ["C", 0.8333, 0.0, 0.4517], ["C", 0.6667, 0.1667, 0.4517], ["C", 0.8333, 0.5, 0.4517], ["C", 0.0, 0.8333, 0.4517], ["C", 0.0, 0.3333, 0.4517], ["Si", 0.1667, 0.6667, 0.4125], ["Si", 0.3333, 0.0, 0.4125], ["Si", 0.1667, 0.1667, 0.4125], ["Si", 0.3333, 0.5, 0.4125], ["Si", 0.5, 0.8333, 0.4125], ["Si", 0.5, 0.3333, 0.4125], ["Si", 0.6667, 0.6667, 0.4125], ["Si", 0.8333, 0.0, 0.4125], ["Si", 0.6667, 0.1667, 0.4125], ["Si", 0.8333, 0.5, 0.4125], ["Si", 0.0, 0.8333, 0.4125], ["Si", 0.0, 0.3333, 0.4125], ["C", 1.0, 0.5, 0.3995], ["C", 0.1667, 0.8333, 0.3995], ["C", 0.0, 0.0, 0.3995], ["C", 0.1667, 0.3333, 0.3995], ["C", 0.3333, 0.6667, 0.3995], ["C", 0.3333, 0.1667, 0.3995], ["C", 0.5, 0.5, 0.3995], ["C", 0.6667, 0.8333, 0.3995], ["C", 0.5, 1.0, 0.3995], ["C", 0.6667, 0.3333, 0.3995], ["C", 0.8333, 0.6667, 0.3995], ["C", 0.8333, 0.1667, 0.3995], ["Si", 1.0, 0.5, 0.3601], ["Si", 0.1667, 0.8333, 0.3601], ["Si", 0.0, 0.0, 0.3601], ["Si", 0.1667, 0.3333, 0.3601], ["Si", 0.3333, 0.6667, 0.3601], ["Si", 0.3333, 0.1667, 0.3601], ["Si", 0.5, 0.5, 0.3601], ["Si", 0.6667, 0.8333, 0.3601], ["Si", 0.5, 1.0, 0.3601], ["Si", 0.6667, 0.3333, 0.3601], ["Si", 0.8333, 0.6667, 0.3601], ["Si", 0.8333, 0.1667, 0.3601], ["C", 0.1667, 0.6667, 0.347], ["C", 0.3333, 0.0, 0.347], ["C", 0.1667, 0.1667, 0.347], ["C", 0.3333, 0.5, 0.347], ["C", 0.5, 0.8333, 0.347], ["C", 0.5, 0.3333, 0.347], ["C", 0.6667, 0.6667, 0.347], ["C", 0.8333, 0.0, 0.347], ["C", 0.6667, 0.1667, 0.347], ["C", 0.8333, 0.5, 0.347], ["C", 0.0, 0.8333, 0.347], ["C", 0.0, 0.3333, 0.347], ["H", 0.1667, 0.6667, 0.3248], ["H", 0.3333, 0.0, 0.3248], ["H", 0.1667, 0.1667, 0.3248], ["H", 0.3333, 0.5, 0.3248], ["H", 0.5, 0.8333, 0.3248], ["H", 0.5, 0.3333, 0.3248], ["H", 0.6667, 0.6667, 0.3248], ["H", 0.8333, 0.0, 0.3248], ["H", 0.6667, 0.1667, 0.3248], ["H", 0.8333, 0.5, 0.3248], ["H", 0.0, 0.8333, 0.3248], ["H", 0.0, 0.3333, 0.3248], ["Si", 0.0053, 0.503, 0.9991], ["Si", 0.1653, 0.8344, 0.0012], ["Si", 0.9976, 0.9997, 0.0002], ["Si", 0.165, 0.3318, 0.9999], ["Si", 0.3367, 0.666, 0.0002], ["Si", 0.3305, 0.1641, 1.0], ["Si", 0.5039, 0.4955, 0.9983], ["Si", 0.6646, 0.8314, 0.9999], ["Si", 0.4975, 0.9985, 0.0011], ["Si", 0.6677, 0.3308, 0.9996], ["Si", 0.8345, 0.6625, 0.9975], ["Si", 0.8311, 0.1662, 0.0008], ["C", 0.1695, 0.6687, 0.0131], ["C", 0.3321, 0.9998, 0.0136], ["C", 0.1648, 0.1654, 0.0131], ["C", 0.3348, 0.4969, 0.0123], ["C", 0.5006, 0.833, 0.0137], ["C", 0.4994, 0.3293, 0.0128], ["C", 0.6678, 0.6652, 0.0118], ["C", 0.832, 0.9993, 0.013], ["C", 0.6658, 0.1646, 0.0136], ["C", 0.8353, 0.4987, 0.0125], ["C", 0.9973, 0.8326, 0.0127], ["C", 0.9993, 0.3329, 0.0128], ["Si", 0.167, 0.6669, 0.0522], ["Si", 0.3332, 0.0002, 0.0526], ["Si", 0.1665, 0.1666, 0.0523], ["Si", 0.3339, 0.4993, 0.0518], ["Si", 0.5001, 0.8331, 0.0525], ["Si", 0.4999, 0.3329, 0.0519], ["Si", 0.6669, 0.6661, 0.0515], ["Si", 0.8331, 0.9997, 0.0523], ["Si", 0.6667, 0.1666, 0.0525], ["Si", 0.8337, 0.5001, 0.0517], ["Si", 0.9989, 0.8328, 0.052], ["Si", 0.9997, 0.3335, 0.0521], ["C", 0.1667, 0.5, 0.0653], ["C", 0.3333, 0.8333, 0.0653], ["C", 0.1667, 1.0, 0.0653], ["C", 0.3333, 0.3333, 0.0653], ["C", 0.5, 0.6667, 0.0653], ["C", 0.5, 0.1667, 0.0653], ["C", 0.6667, 0.5, 0.0653], ["C", 0.8333, 0.8333, 0.0653], ["C", 0.6667, 1.0, 0.0653], ["C", 0.8333, 0.3333, 0.0653], ["C", 0.0, 0.6667, 0.0653], ["C", 0.0, 0.1667, 0.0653], ["Si", 0.1667, 0.5, 0.1046], ["Si", 0.3333, 0.8333, 0.1046], ["Si", 0.1667, 1.0, 0.1046], ["Si", 0.3333, 0.3333, 0.1046], ["Si", 0.5, 0.6667, 0.1046], ["Si", 0.5, 0.1667, 0.1046], ["Si", 0.6667, 0.5, 0.1046], ["Si", 0.8333, 0.8333, 0.1046], ["Si", 0.6667, 1.0, 0.1046], ["Si", 0.8333, 0.3333, 0.1046], ["Si", 0.0, 0.6667, 0.1046], ["Si", 0.0, 0.1667, 0.1046], ["C", 0.1667, 0.6667, 0.1177], ["C", 0.3333, 0.0, 0.1177], ["C", 0.1667, 0.1667, 0.1177], ["C", 0.3333, 0.5, 0.1177], ["C", 0.5, 0.8333, 0.1177], ["C", 0.5, 0.3333, 0.1177], ["C", 0.6667, 0.6667, 0.1177], ["C", 0.8333, 0.0, 0.1177], ["C", 0.6667, 0.1667, 0.1177], ["C", 0.8333, 0.5, 0.1177], ["C", 0.0, 0.8333, 0.1177], ["C", 0.0, 0.3333, 0.1177], ["Si", 0.1667, 0.6667, 0.157], ["Si", 0.3333, 0.0, 0.157], ["Si", 0.1667, 0.1667, 0.157], ["Si", 0.3333, 0.5, 0.157], ["Si", 0.5, 0.8333, 0.157], ["Si", 0.5, 0.3333, 0.157], ["Si", 0.6667, 0.6667, 0.157], ["Si", 0.8333, 0.0, 0.157], ["Si", 0.6667, 0.1667, 0.157], ["Si", 0.8333, 0.5, 0.157], ["Si", 0.0, 0.8333, 0.157], ["Si", 0.0, 0.3333, 0.157], ["C", 1.0, 0.5, 0.1699], ["C", 0.1667, 0.8333, 0.1699], ["C", 0.0, 0.0, 0.1699], ["C", 0.1667, 0.3333, 0.1699], ["C", 0.3333, 0.6667, 0.1699], ["C", 0.3333, 0.1667, 0.1699], ["C", 0.5, 0.5, 0.1699], ["C", 0.6667, 0.8333, 0.1699], ["C", 0.5, 1.0, 0.1699], ["C", 0.6667, 0.3333, 0.1699], ["C", 0.8333, 0.6667, 0.1699], ["C", 0.8333, 0.1667, 0.1699], ["Si", 1.0, 0.5, 0.2093], ["Si", 0.1667, 0.8333, 0.2093], ["Si", 0.0, 0.0, 0.2093], ["Si", 0.1667, 0.3333, 0.2093], ["Si", 0.3333, 0.6667, 0.2093], ["Si", 0.3333, 0.1667, 0.2093], ["Si", 0.5, 0.5, 0.2093], ["Si", 0.6667, 0.8333, 0.2093], ["Si", 0.5, 1.0, 0.2093], ["Si", 0.6667, 0.3333, 0.2093], ["Si", 0.8333, 0.6667, 0.2093], ["Si", 0.8333, 0.1667, 0.2093], ["C", 0.1667, 0.6667, 0.2224], ["C", 0.3333, 0.0, 0.2224], ["C", 0.1667, 0.1667, 0.2224], ["C", 0.3333, 0.5, 0.2224], ["C", 0.5, 0.8333, 0.2224], ["C", 0.5, 0.3333, 0.2224], ["C", 0.6667, 0.6667, 0.2224], ["C", 0.8333, 0.0, 0.2224], ["C", 0.6667, 0.1667, 0.2224], ["C", 0.8333, 0.5, 0.2224], ["C", 0.0, 0.8333, 0.2224], ["C", 0.0, 0.3333, 0.2224], ["H", 0.1667, 0.6667, 0.2446], ["H", 0.3333, 0.0, 0.2446], ["H", 0.1667, 0.1667, 0.2446], ["H", 0.3333, 0.5, 0.2446], ["H", 0.5, 0.8333, 0.2446], ["H", 0.5, 0.3333, 0.2446], ["H", 0.6667, 0.6667, 0.2446], ["H", 0.8333, 0.0, 0.2446], ["H", 0.6667, 0.1667, 0.2446], ["H", 0.8333, 0.5, 0.2446], ["H", 0.0, 0.8333, 0.2446], ["H", 0.0, 0.3333, 0.2446], ["O", 0.3578, 0.0894, 0.738], ["Sr", 0.0328, 0.3707, 0.7312], ["Hf", 0.4422, 0.9468, 0.8905], ["O", 0.6688, 0.3206, 0.9662], ["O", 0.818, 0.0159, 0.9187], ["O", 0.6795, 0.8389, 0.6045], ["O", 0.632, 0.701, 0.7423], ["O", 0.4281, 0.372, 0.7215], ["Sr", 0.5627, 0.5938, 0.6945], ["Sr", 0.1079, 0.4836, 0.8716], ["O", 0.4925, 0.8288, 0.9148], ["O", 0.1552, 0.164, 0.918], ["O", 0.6613, 0.3371, 0.6044], ["Sr", 0.4273, 0.1455, 0.8278], ["Sr", 0.8518, 0.4487, 0.9335], ["Sr", 0.4974, 0.268, 0.9331], ["O", 0.9908, 0.8474, 0.7098], ["Sr", 0.8736, 0.919, 0.7436], ["O", 0.0022, 0.858, 0.9117], ["O", 0.9876, 0.8246, 0.6524], ["O", 0.8062, 0.15, 0.6029], ["Hf", 0.9388, 0.6664, 0.6878], ["O", 0.0136, 0.7393, 0.8416], ["O", 0.114, 0.4025, 0.6801], ["Hf", 0.2213, 0.6076, 0.6875], ["O", 0.6143, 0.1225, 0.9111], ["O", 0.6634, 0.8435, 0.9657], ["O", 0.2567, 0.7678, 0.8759], ["O", 0.8367, 0.36, 0.7606], ["O", 0.5776, 0.5165, 0.8991], ["Hf", 0.683, 0.5183, 0.6308], ["O", 0.2781, 0.4211, 0.8893], ["Sr", 0.5091, 0.8709, 0.6369], ["O", 0.2954, 0.9799, 0.9129], ["O", 0.144, 0.6998, 0.6616], ["O", 0.4077, 0.6682, 0.6698], ["Sr", 0.7787, 0.5442, 0.8531], ["Hf", 0.0934, 0.8107, 0.8792], ["O", 0.6838, 0.3491, 0.8168], ["O", 0.7188, 0.0858, 0.7982], ["O", 0.8251, 0.1578, 0.9657], ["O", 0.3802, 0.3256, 0.8498], ["Hf", 0.0382, 0.6922, 0.627], ["Hf", 0.6387, 0.9886, 0.9417], ["O", 0.2014, 0.0269, 0.8607], ["Hf", 0.4838, 0.1757, 0.6263], ["O", 0.1492, 0.3288, 0.6049], ["Hf", 0.4665, 0.5272, 0.8653], ["Sr", 0.5424, 0.2566, 0.6979], ["O", 0.8562, 0.5299, 0.6513], ["O", 0.4774, 0.0753, 0.6605], ["O", 0.0439, 0.1984, 0.8554], ["Sr", 0.5834, 0.8347, 0.8246], ["Sr", 0.2105, 0.3513, 0.8138], ["O", 0.5305, 0.5068, 0.6023], ["Hf", 0.9915, 0.1887, 0.9384], ["Hf", 0.8476, 0.8797, 0.6316], ["O", 0.7525, 0.5311, 0.7057], ["Sr", 0.354, 0.4978, 0.9365], ["O", 0.4962, 0.0257, 0.6024], ["Hf", 0.8207, 0.3008, 0.7997], ["Hf", 0.2866, 0.2299, 0.7497], ["O", 0.3121, 0.1492, 0.9658], ["Sr", 0.0908, 0.0581, 0.6813], ["Sr", 0.1542, 0.8324, 0.7454], ["O", 0.4361, 0.7632, 0.7823], ["O", 0.162, 0.8487, 0.9669], ["Sr", 0.7577, 0.5493, 0.756], ["O", 0.9994, 0.0099, 0.9652], ["O", 0.8479, 0.6749, 0.6035], ["O", 0.548, 0.0058, 0.8551], ["O", 0.2958, 0.6097, 0.7272], ["O", 0.0923, 0.1657, 0.7326], ["O", 0.0058, 0.516, 0.6041], ["Sr", 0.7511, 0.7412, 0.9293], ["O", 0.3265, 0.1667, 0.6036], ["O", 0.151, 0.3224, 0.9657], ["Sr", 0.8055, 0.1332, 0.8776], ["O", 0.0578, 0.6175, 0.7135], ["O", 0.5179, 0.3571, 0.6523], ["O", 0.4982, 0.9994, 0.9671], ["O", 0.0142, 0.4199, 0.8179], ["Sr", 0.212, 0.7008, 0.8192], ["Sr", 0.2107, 0.7103, 0.9371], ["O", 0.3366, 0.4306, 0.7712], ["O", 0.5132, 0.4838, 0.9648], ["O", 0.3469, 0.667, 0.9668], ["O", 0.6877, 0.6831, 0.6507], ["O", 0.3446, 0.6749, 0.6052], ["O", 0.2926, 0.9254, 0.7979], ["O", 0.8825, 0.0313, 0.6582], ["O", 0.351, 0.5962, 0.8413], ["O", 0.9935, 0.9907, 0.6028], ["O", 0.9446, 0.7874, 0.7711], ["Hf", 0.1481, 0.9887, 0.9404], ["O", 0.8417, 0.6575, 0.9641], ["Sr", 0.9519, 0.2954, 0.6363], ["Sr", 0.4971, 0.0089, 0.7697], ["Sr", 0.069, 0.937, 0.8112], ["O", 0.9765, 0.3187, 0.9113], ["O", 0.2365, 0.164, 0.7898], ["O", 0.1744, 0.8408, 0.6018], ["Sr", 0.3452, 0.4845, 0.6319], ["Hf", 0.4324, 0.6239, 0.7557], ["Hf", 0.1989, 0.2041, 0.8764], ["O", 0.9674, 0.5966, 0.8914], ["O", 0.0272, 0.5139, 0.9657], ["O", 0.6478, 0.6694, 0.8452]]}, "structure_after_r2scan": {"lattice_angstrom": [[9.228, 5.328, 0.0], [-9.228, 5.328, 0.0], [0.0, 0.0, 48.127]], "sites_fractional": [["Si", 0.0024, 0.5018, 0.5695], ["Si", 0.1704, 0.8369, 0.5679], ["Si", 0.0003, 0.0014, 0.5691], ["Si", 0.1616, 0.3321, 0.5712], ["Si", 0.3359, 0.6692, 0.5715], ["Si", 0.3296, 0.1675, 0.5693], ["Si", 0.5048, 0.5023, 0.5686], ["Si", 0.6705, 0.8372, 0.5699], ["Si", 0.4997, 0.0052, 0.5683], ["Si", 0.6668, 0.3341, 0.5688], ["Si", 0.837, 0.6707, 0.5682], ["Si", 0.8284, 0.1638, 0.5702], ["C", 0.1693, 0.6679, 0.5566], ["C", 0.3334, 0.0035, 0.5556], ["C", 0.1655, 0.1687, 0.5568], ["C", 0.334, 0.5003, 0.558], ["C", 0.5019, 0.8367, 0.5575], ["C", 0.4998, 0.3332, 0.5563], ["C", 0.6697, 0.6701, 0.5562], ["C", 0.8342, 0.0012, 0.5561], ["C", 0.6664, 0.1694, 0.5559], ["C", 0.834, 0.5015, 0.5569], ["C", 0.0021, 0.8353, 0.5558], ["C", 0.9976, 0.3334, 0.5571], ["Si", 0.1675, 0.6664, 0.5173], ["Si", 0.3333, 0.0007, 0.5167], ["Si", 0.1663, 0.1672, 0.5174], ["Si", 0.3329, 0.4998, 0.5179], ["Si", 0.5003, 0.8338, 0.5176], ["Si", 0.4996, 0.3327, 0.5171], ["Si", 0.6674, 0.6677, 0.517], ["Si", 0.8334, 0.0003, 0.5172], ["Si", 0.6667, 0.1673, 0.517], ["Si", 0.8333, 0.4998, 0.5171], ["Si", 0.0001, 0.8336, 0.5168], ["Si", 0.9996, 0.3331, 0.5176], ["C", 0.1667, 0.5, 0.5041], ["C", 0.3333, 0.8333, 0.5041], ["C", 0.1667, 1.0, 0.5041], ["C", 0.3333, 0.3333, 0.5041], ["C", 0.5, 0.6667, 0.5041], ["C", 0.5, 0.1667, 0.5041], ["C", 0.6667, 0.5, 0.5041], ["C", 0.8333, 0.8333, 0.5041], ["C", 0.6667, 1.0, 0.5041], ["C", 0.8333, 0.3333, 0.5041], ["C", 0.0, 0.6667, 0.5041], ["C", 0.0, 0.1667, 0.5041], ["Si", 0.1667, 0.5, 0.4648], ["Si", 0.3333, 0.8333, 0.4648], ["Si", 0.1667, 1.0, 0.4648], ["Si", 0.3333, 0.3333, 0.4648], ["Si", 0.5, 0.6667, 0.4648], ["Si", 0.5, 0.1667, 0.4648], ["Si", 0.6667, 0.5, 0.4648], ["Si", 0.8333, 0.8333, 0.4648], ["Si", 0.6667, 1.0, 0.4648], ["Si", 0.8333, 0.3333, 0.4648], ["Si", 0.0, 0.6667, 0.4648], ["Si", 0.0, 0.1667, 0.4648], ["C", 0.1667, 0.6667, 0.4517], ["C", 0.3333, 0.0, 0.4517], ["C", 0.1667, 0.1667, 0.4517], ["C", 0.3333, 0.5, 0.4517], ["C", 0.5, 0.8333, 0.4517], ["C", 0.5, 0.3333, 0.4517], ["C", 0.6667, 0.6667, 0.4517], ["C", 0.8333, 0.0, 0.4517], ["C", 0.6667, 0.1667, 0.4517], ["C", 0.8333, 0.5, 0.4517], ["C", 0.0, 0.8333, 0.4517], ["C", 0.0, 0.3333, 0.4517], ["Si", 0.1667, 0.6667, 0.4125], ["Si", 0.3333, 0.0, 0.4125], ["Si", 0.1667, 0.1667, 0.4125], ["Si", 0.3333, 0.5, 0.4125], ["Si", 0.5, 0.8333, 0.4125], ["Si", 0.5, 0.3333, 0.4125], ["Si", 0.6667, 0.6667, 0.4125], ["Si", 0.8333, 0.0, 0.4125], ["Si", 0.6667, 0.1667, 0.4125], ["Si", 0.8333, 0.5, 0.4125], ["Si", 0.0, 0.8333, 0.4125], ["Si", 0.0, 0.3333, 0.4125], ["C", 1.0, 0.5, 0.3995], ["C", 0.1667, 0.8333, 0.3995], ["C", 0.0, 0.0, 0.3995], ["C", 0.1667, 0.3333, 0.3995], ["C", 0.3333, 0.6667, 0.3995], ["C", 0.3333, 0.1667, 0.3995], ["C", 0.5, 0.5, 0.3995], ["C", 0.6667, 0.8333, 0.3995], ["C", 0.5, 1.0, 0.3995], ["C", 0.6667, 0.3333, 0.3995], ["C", 0.8333, 0.6667, 0.3995], ["C", 0.8333, 0.1667, 0.3995], ["Si", 1.0, 0.5, 0.3601], ["Si", 0.1667, 0.8333, 0.3601], ["Si", 0.0, 0.0, 0.3601], ["Si", 0.1667, 0.3333, 0.3601], ["Si", 0.3333, 0.6667, 0.3601], ["Si", 0.3333, 0.1667, 0.3601], ["Si", 0.5, 0.5, 0.3601], ["Si", 0.6667, 0.8333, 0.3601], ["Si", 0.5, 1.0, 0.3601], ["Si", 0.6667, 0.3333, 0.3601], ["Si", 0.8333, 0.6667, 0.3601], ["Si", 0.8333, 0.1667, 0.3601], ["C", 0.1667, 0.6667, 0.347], ["C", 0.3333, 0.0, 0.347], ["C", 0.1667, 0.1667, 0.347], ["C", 0.3333, 0.5, 0.347], ["C", 0.5, 0.8333, 0.347], ["C", 0.5, 0.3333, 0.347], ["C", 0.6667, 0.6667, 0.347], ["C", 0.8333, 0.0, 0.347], ["C", 0.6667, 0.1667, 0.347], ["C", 0.8333, 0.5, 0.347], ["C", 0.0, 0.8333, 0.347], ["C", 0.0, 0.3333, 0.347], ["H", 0.1667, 0.6667, 0.3248], ["H", 0.3333, 0.0, 0.3248], ["H", 0.1667, 0.1667, 0.3248], ["H", 0.3333, 0.5, 0.3248], ["H", 0.5, 0.8333, 0.3248], ["H", 0.5, 0.3333, 0.3248], ["H", 0.6667, 0.6667, 0.3248], ["H", 0.8333, 0.0, 0.3248], ["H", 0.6667, 0.1667, 0.3248], ["H", 0.8333, 0.5, 0.3248], ["H", 0.0, 0.8333, 0.3248], ["H", 0.0, 0.3333, 0.3248], ["Si", 0.0044, 0.501, 0.9993], ["Si", 0.1651, 0.8328, 0.0015], ["Si", 0.9975, 0.9979, 0.0004], ["Si", 0.1637, 0.3297, 0.0004], ["Si", 0.3363, 0.665, 0.0004], ["Si", 0.3299, 0.1623, 1.0], ["Si", 0.504, 0.495, 0.9985], ["Si", 0.6643, 0.8302, 0.0002], ["Si", 0.4975, 0.9974, 0.0012], ["Si", 0.6675, 0.3296, 0.9996], ["Si", 0.8344, 0.6616, 0.9979], ["Si", 0.8305, 0.1645, 0.0009], ["C", 0.169, 0.6672, 0.0131], ["C", 0.3321, 0.9986, 0.0135], ["C", 0.1646, 0.164, 0.013], ["C", 0.3342, 0.4956, 0.0122], ["C", 0.5002, 0.8319, 0.0137], ["C", 0.4991, 0.3284, 0.0125], ["C", 0.6677, 0.6645, 0.0118], ["C", 0.832, 0.998, 0.0128], ["C", 0.6655, 0.1636, 0.0135], ["C", 0.8347, 0.4975, 0.0124], ["C", 0.9974, 0.8314, 0.0128], ["C", 0.9984, 0.3314, 0.0128], ["Si", 0.1669, 0.6668, 0.0523], ["Si", 0.3333, 1.0, 0.0526], ["Si", 0.1664, 0.1662, 0.0523], ["Si", 0.3337, 0.499, 0.0518], ["Si", 0.5, 0.833, 0.0525], ["Si", 0.4997, 0.3324, 0.0519], ["Si", 0.6668, 0.666, 0.0516], ["Si", 0.8331, 0.9995, 0.0523], ["Si", 0.6667, 0.1664, 0.0525], ["Si", 0.8336, 0.4997, 0.0517], ["Si", 0.9988, 0.8326, 0.0521], ["Si", 0.9993, 0.333, 0.0522], ["C", 0.1667, 0.5, 0.0653], ["C", 0.3333, 0.8333, 0.0653], ["C", 0.1667, 1.0, 0.0653], ["C", 0.3333, 0.3333, 0.0653], ["C", 0.5, 0.6667, 0.0653], ["C", 0.5, 0.1667, 0.0653], ["C", 0.6667, 0.5, 0.0653], ["C", 0.8333, 0.8333, 0.0653], ["C", 0.6667, 1.0, 0.0653], ["C", 0.8333, 0.3333, 0.0653], ["C", 0.0, 0.6667, 0.0653], ["C", 0.0, 0.1667, 0.0653], ["Si", 0.1667, 0.5, 0.1046], ["Si", 0.3333, 0.8333, 0.1046], ["Si", 0.1667, 1.0, 0.1046], ["Si", 0.3333, 0.3333, 0.1046], ["Si", 0.5, 0.6667, 0.1046], ["Si", 0.5, 0.1667, 0.1046], ["Si", 0.6667, 0.5, 0.1046], ["Si", 0.8333, 0.8333, 0.1046], ["Si", 0.6667, 1.0, 0.1046], ["Si", 0.8333, 0.3333, 0.1046], ["Si", 0.0, 0.6667, 0.1046], ["Si", 0.0, 0.1667, 0.1046], ["C", 0.1667, 0.6667, 0.1177], ["C", 0.3333, 0.0, 0.1177], ["C", 0.1667, 0.1667, 0.1177], ["C", 0.3333, 0.5, 0.1177], ["C", 0.5, 0.8333, 0.1177], ["C", 0.5, 0.3333, 0.1177], ["C", 0.6667, 0.6667, 0.1177], ["C", 0.8333, 0.0, 0.1177], ["C", 0.6667, 0.1667, 0.1177], ["C", 0.8333, 0.5, 0.1177], ["C", 0.0, 0.8333, 0.1177], ["C", 0.0, 0.3333, 0.1177], ["Si", 0.1667, 0.6667, 0.157], ["Si", 0.3333, 0.0, 0.157], ["Si", 0.1667, 0.1667, 0.157], ["Si", 0.3333, 0.5, 0.157], ["Si", 0.5, 0.8333, 0.157], ["Si", 0.5, 0.3333, 0.157], ["Si", 0.6667, 0.6667, 0.157], ["Si", 0.8333, 0.0, 0.157], ["Si", 0.6667, 0.1667, 0.157], ["Si", 0.8333, 0.5, 0.157], ["Si", 0.0, 0.8333, 0.157], ["Si", 0.0, 0.3333, 0.157], ["C", 1.0, 0.5, 0.1699], ["C", 0.1667, 0.8333, 0.1699], ["C", 0.0, 0.0, 0.1699], ["C", 0.1667, 0.3333, 0.1699], ["C", 0.3333, 0.6667, 0.1699], ["C", 0.3333, 0.1667, 0.1699], ["C", 0.5, 0.5, 0.1699], ["C", 0.6667, 0.8333, 0.1699], ["C", 0.5, 1.0, 0.1699], ["C", 0.6667, 0.3333, 0.1699], ["C", 0.8333, 0.6667, 0.1699], ["C", 0.8333, 0.1667, 0.1699], ["Si", 1.0, 0.5, 0.2093], ["Si", 0.1667, 0.8333, 0.2093], ["Si", 0.0, 0.0, 0.2093], ["Si", 0.1667, 0.3333, 0.2093], ["Si", 0.3333, 0.6667, 0.2093], ["Si", 0.3333, 0.1667, 0.2093], ["Si", 0.5, 0.5, 0.2093], ["Si", 0.6667, 0.8333, 0.2093], ["Si", 0.5, 1.0, 0.2093], ["Si", 0.6667, 0.3333, 0.2093], ["Si", 0.8333, 0.6667, 0.2093], ["Si", 0.8333, 0.1667, 0.2093], ["C", 0.1667, 0.6667, 0.2224], ["C", 0.3333, 0.0, 0.2224], ["C", 0.1667, 0.1667, 0.2224], ["C", 0.3333, 0.5, 0.2224], ["C", 0.5, 0.8333, 0.2224], ["C", 0.5, 0.3333, 0.2224], ["C", 0.6667, 0.6667, 0.2224], ["C", 0.8333, 0.0, 0.2224], ["C", 0.6667, 0.1667, 0.2224], ["C", 0.8333, 0.5, 0.2224], ["C", 0.0, 0.8333, 0.2224], ["C", 0.0, 0.3333, 0.2224], ["H", 0.1667, 0.6667, 0.2446], ["H", 0.3333, 0.0, 0.2446], ["H", 0.1667, 0.1667, 0.2446], ["H", 0.3333, 0.5, 0.2446], ["H", 0.5, 0.8333, 0.2446], ["H", 0.5, 0.3333, 0.2446], ["H", 0.6667, 0.6667, 0.2446], ["H", 0.8333, 0.0, 0.2446], ["H", 0.6667, 0.1667, 0.2446], ["H", 0.8333, 0.5, 0.2446], ["H", 0.0, 0.8333, 0.2446], ["H", 0.0, 0.3333, 0.2446], ["O", 0.3574, 0.1023, 0.735], ["Sr", 0.0515, 0.3798, 0.734], ["Hf", 0.445, 0.9396, 0.8901], ["O", 0.6689, 0.3194, 0.9661], ["O", 0.8179, 0.0122, 0.9185], ["O", 0.6809, 0.8367, 0.6042], ["O", 0.6353, 0.7154, 0.7433], ["O", 0.4595, 0.4184, 0.7354], ["Sr", 0.5784, 0.6188, 0.695], ["Sr", 0.1164, 0.4821, 0.8728], ["O", 0.4942, 0.8224, 0.9143], ["O", 0.1553, 0.1578, 0.9177], ["O", 0.6602, 0.3363, 0.6045], ["Sr", 0.4325, 0.1407, 0.826], ["Sr", 0.8519, 0.4528, 0.934], ["Sr", 0.4975, 0.2649, 0.9335], ["O", 0.9739, 0.837, 0.71], ["Sr", 0.8701, 0.9246, 0.7453], ["O", 0.0011, 0.8511, 0.9114], ["O", 0.9879, 0.822, 0.6526], ["O", 0.8065, 0.1491, 0.6032], ["Hf", 0.9379, 0.6619, 0.687], ["O", 0.018, 0.7401, 0.8415], ["O", 0.1269, 0.4063, 0.6818], ["Hf", 0.227, 0.6129, 0.6875], ["O", 0.6113, 0.1164, 0.9108], ["O", 0.6626, 0.8413, 0.9658], ["O", 0.2621, 0.7639, 0.8733], ["O", 0.8517, 0.3735, 0.7616], ["O", 0.5931, 0.5042, 0.8975], ["Hf", 0.6797, 0.5165, 0.6305], ["O", 0.2877, 0.4154, 0.8899], ["Sr", 0.5149, 0.8703, 0.6355], ["O", 0.2892, 0.9624, 0.9122], ["O", 0.1411, 0.6935, 0.6613], ["O", 0.4116, 0.6708, 0.6693], ["Sr", 0.7872, 0.539, 0.8531], ["Hf", 0.0999, 0.8087, 0.8795], ["O", 0.6839, 0.339, 0.8164], ["O", 0.7193, 0.0783, 0.793], ["O", 0.8242, 0.1543, 0.9655], ["O", 0.3839, 0.3174, 0.8496], ["Hf", 0.0371, 0.6889, 0.6262], ["Hf", 0.6386, 0.9856, 0.942], ["O", 0.2088, 0.0238, 0.8603], ["Hf", 0.4868, 0.1747, 0.626], ["O", 0.1481, 0.3286, 0.6049], ["Hf", 0.4725, 0.516, 0.8656], ["Sr", 0.5462, 0.2644, 0.6974], ["O", 0.8534, 0.5253, 0.6512], ["O", 0.4961, 0.0853, 0.6611], ["O", 0.048, 0.1899, 0.8552], ["Sr", 0.583, 0.8192, 0.825], ["Sr", 0.2086, 0.3512, 0.8148], ["O", 0.5301, 0.5071, 0.6025], ["Hf", 0.9906, 0.1827, 0.9388], ["Hf", 0.8486, 0.8777, 0.6309], ["O", 0.7494, 0.526, 0.705], ["Sr", 0.3466, 0.4901, 0.9381], ["O", 0.4944, 0.0243, 0.6024], ["Hf", 0.8203, 0.2935, 0.799], ["Hf", 0.2859, 0.2345, 0.751], ["O", 0.3101, 0.1455, 0.9656], ["Sr", 0.0818, 0.0529, 0.6819], ["Sr", 0.1505, 0.8405, 0.7442], ["O", 0.4307, 0.7303, 0.7843], ["O", 0.1613, 0.8451, 0.9671], ["Sr", 0.7579, 0.5523, 0.7549], ["O", 0.9987, 0.0051, 0.965], ["O", 0.847, 0.6739, 0.6037], ["O", 0.5556, 0.9992, 0.8546], ["O", 0.3263, 0.6472, 0.7262], ["O", 0.0954, 0.1573, 0.7315], ["O", 0.0032, 0.5133, 0.6039], ["Sr", 0.7491, 0.7368, 0.93], ["O", 0.3296, 0.1681, 0.6038], ["O", 0.1478, 0.3171, 0.966], ["Sr", 0.8092, 0.1331, 0.8779], ["O", 0.0618, 0.6205, 0.7137], ["O", 0.5131, 0.3571, 0.6528], ["O", 0.4986, 0.9977, 0.967], ["O", 0.0037, 0.4067, 0.8209], ["Sr", 0.2131, 0.6923, 0.819], ["Sr", 0.2088, 0.7059, 0.9377], ["O", 0.2484, 0.411, 0.7664], ["O", 0.5145, 0.485, 0.9647], ["O", 0.3467, 0.666, 0.9669], ["O", 0.6897, 0.6828, 0.6509], ["O", 0.3437, 0.6736, 0.6052], ["O", 0.2936, 0.9149, 0.795], ["O", 0.8766, 0.0252, 0.6583], ["O", 0.3533, 0.5838, 0.8417], ["O", 0.995, 0.9913, 0.6029], ["O", 0.948, 0.7957, 0.7718], ["Hf", 0.1464, 0.9825, 0.9407], ["O", 0.8425, 0.6566, 0.9643], ["Sr", 0.9529, 0.2971, 0.6357], ["Sr", 0.4915, 0.9693, 0.7668], ["Sr", 0.0776, 0.937, 0.8116], ["O", 0.9806, 0.3161, 0.9115], ["O", 0.2598, 0.1766, 0.7906], ["O", 0.1727, 0.8394, 0.6019], ["Sr", 0.3434, 0.4819, 0.6318], ["Hf", 0.425, 0.6, 0.7546], ["Hf", 0.2032, 0.1979, 0.8765], ["O", 0.9777, 0.5941, 0.8911], ["O", 0.0264, 0.5109, 0.9658], ["O", 0.6509, 0.6583, 0.8445]]}, "definitions": "The barrier for holes is the channel's valence edge less the insulator's, and that for electrons is the insulator's conduction edge less the channel's. By our own rule, the glass's valence edge passes over one filled level for every 20 anions, which in oxides usually puts it 0.2 to 0.7 eV under the highest, and with nitrogen can put it further. Its conduction edge passes over up to as many empty levels that are spread over fewer than ten atoms.", "run_times": ["r²SCAN and HSE06 on the channel's crystal (8 atoms): 8 s on 16 vCPUs (Intel Xeon).", "melt, quench and vibrations of the glass with PET-MAD, 6 runs (101 atoms): 1,459 to 1,551 s each on 4 vCPUs (AMD EPYC).", "r²SCAN relaxation of the glass in the DFT code, 6 runs (101 atoms): 190 to 636 s each on 16 vCPUs (AMD EPYC, Intel Xeon).", "levels of the glass in the DFT code, once with HSE06 and twice with dielectric-dependent PBE0, 6 runs (101 atoms): 449 to 887 s each on 16 vCPUs (AMD EPYC, Intel Xeon).", "melt and quench of the insulator on the channel with PET-MAD, 10 runs (276 atoms): 640 to 2,003 s each on 16 vCPUs (AMD EPYC, Intel Xeon).", "r²SCAN relaxation of the stack in the DFT code, 10 runs (372 atoms): 292 to 755 s each on 16 vCPUs (AMD EPYC, Intel Xeon)."]}